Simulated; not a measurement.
{"formula": "La4RhGa", "space_group": "C2/c", "property": "electric field gradients and quadrupole couplings", "method": {"name": "r²SCAN", "program": "dft", "known_error": "These runs use the DFT code's usual PAW data, as the ground state did."}, "notes": ["The gradients are for atoms at rest. Vzz is the tensor's principal value of largest size. A coupling is the size of eQVzz/h, for the isotope's tabulated quadrupole moment Q (Stone, IAEA, INDC(NDS)-0833, 2021). A site's number counts its element's sites in the structure's order.", "The gradients are those of the magnetic state, whose order, uneven filling of the orbitals or slight distortion can give a site a gradient or an asymmetry that the structure's symmetry forbids. Where it makes a site's atoms differ, the largest is given. An NQR line leaves out the hyperfine field of that order, which would split it."], "caution": "Some of these results are doubtful; see the notes after them.", "structure": {"cell": {"a": 9.029, "b": 14.28, "c": 6.314, "beta": 119.27}, "sites": [["La", "8f", 0.1211, 0.1892, 0.0823], ["La", "8f", 0.2178, 0.4327, 0.3252], ["Rh", "4e", 0, 0.0059, 0.25], ["Ga", "4e", 0, 0.6225, 0.25]], "relaxed_in": "r²SCAN", "starting_structure": "a calculated one from the Alexandria database"}, "values": {"sites": {"La1": {"Vzz_1e21_V_per_m2": -10.4, "asymmetry": 0.67, "isotope": "139La", "quadrupole_coupling_size_MHz": 51.9, "highest_NQR_line_MHz": 10.6}, "La2": {"Vzz_1e21_V_per_m2": -4.96, "asymmetry": 0.57, "isotope": "139La", "quadrupole_coupling_size_MHz": 24.7, "highest_NQR_line_MHz": 5.11}, "Rh": {"Vzz_1e21_V_per_m2": 16.5, "asymmetry": 0.1}, "Ga": {"Vzz_1e21_V_per_m2": 4.85, "asymmetry": 0.43, "Vzz_axis": "at 64° to its shortest bond (to La)", "isotope": "69Ga", "quadrupole_coupling_size_MHz": 20.1, "highest_NQR_line_MHz": 10.3}}}, "ground_state": {"method": "r²SCAN", "program": "dft", "energy_above_hull_meV_per_atom": 47, "magnetic_order": "ferromagnetic", "kind_of_order_is_decided_in_this_method": false}, "notes_on_the_results": {"notes": ["By Löwdin's projections in the DFT code, Ga's p orbital along the axis of Vzz holds 0.79 electrons, and the two across it 0.80 each on average. These counts move charge from anions to cations, so they compare only between sites with like neighbours, and to about 0.03 electron. In our tests an imbalance of under 0.2 electron followed the gradient poorly.", "At La1, La2 and Rh, a coarser mesh of k-points may change the gradient by up to a quarter, or by 0.04 × 10²¹ V/m² where it is small.", "The remaining notes are on the crystal's structure and ground state.", "The magnetic order is undecided, since the lowest states are too close to rank with confidence. DFT often gives a metal weak moments that the real one lacks, so this one's may not be real."]}, "run_times": {"this_property": ["r²SCAN single point with electric field gradients (12 atoms, 576 k-points, spin-polarised): 9.9 min on 16 vCPUs (Intel Xeon).", "r²SCAN single point with electric field gradients on a coarser k-mesh as a check (12 atoms, 288 k-points, spin-polarised): 6.6 min on 16 vCPUs (Intel Xeon).", "r²SCAN single point, 2 runs (12 atoms, 288 k-points, spin-polarised): 84 s to 2.3 min each on 16 vCPUs (AMD EPYC).", "Together these used 5.4 vCPU-hours."]}}